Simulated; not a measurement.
{"formula": "NdBr3", "space_group": "Cmcm", "property": "electronic permittivity and Born charges", "method": {"name": "HSE06 perturbation theory, with the ions held, on the structure from r²SCAN+rVV10", "program": "our DFT code", "known_error": "In our tests of HSE06 on 19 crystals without moments, the electronic permittivity was typically 2% from the measured one, and at worst 35% too low, but no tested crystal had 4f in the core."}, "notes": ["The indices and the reflectance, at normal incidence, hold well below the gap and above the vibrations, and the polarisability is by Clausius and Mossotti's relation. A single permittivity is a mean over directions, and the single index and the reflectance follow from the mean electronic permittivity. The principal indices are listed lowest first, and the birefringence is their spread.", "Tensors have x along a and y in the plane of a and b, and a Born tensor is that of the atom at its site's listed position, with a row for each direction of the field. An element's sites are numbered in the structure's order.", "The structure's stability wasn't tested in HSE06.", "The remaining notes are on the crystal's structure and ground state.", "Nd is calculated as trivalent, with its 4f electrons held in the core, so their moment and levels are left out. Its PAW file is pslibrary's, regenerated with an added f projector that was set by agreement with VASP.", "The gap in r²SCAN+rVV10 is usually too narrow, but the 4f levels that are left out, above all Pr's and Tb's, can really lie inside a wide gap, and make the real one narrower still."], "caution": "Some of these results are doubtful; see the notes after them.", "structure": {"cell": {"a": 4.113, "b": 12.658, "c": 9.165}, "sites": [["Nd", "4c", 0, 0.2433, 0.25], ["Br", "4c", 0, 0.5801, 0.25], ["Br", "8f", 0, 0.1447, 0.5648]], "relaxed_in": "r²SCAN+rVV10", "starting_structure": "a calculated one from the Materials Project"}, "values": {"electronic_permittivity": 4.07, "refractive_index": 2.02, "principal_refractive_indices": [1.892, 2.066, 2.087], "birefringence": 0.195, "reflectance_below_the_gap": 0.114, "electronic_polarisability_Å3_per_formula_unit": 14.4, "electronic_permittivity_tensor": [[4.36, 0, 0], [0, 3.58, 0], [0, 0, 4.27]], "born_charges_e": [{"site": "Nd", "mean": 3.69, "tensor": [[4.55, 0, 0], [0, 2.62, 0], [0, 0, 3.91]]}, {"site": "Br1", "mean": -1.23, "tensor": [[-1.81, 0, 0], [0, -1.29, 0], [0, 0, -0.6]]}, {"site": "Br2", "mean": -1.23, "tensor": [[-1.37, 0, 0], [0, -0.67, -0.13], [0, -0.09, -1.66]]}]}, "ground_state": {"method": "r²SCAN+rVV10", "program": "our DFT code", "energy_above_hull_meV_per_atom": 0, "magnetic_order_without_4f_moments": "none"}, "notes_on_the_results": {"notes": ["The field's k-mesh was a little too coarse. So HSE06's response is corrected by two thirds of the change that r²SCAN shows from that mesh to a converged one, since HSE06's electronic permittivity changed by about that share in our tests. Uncorrected, the mean electronic permittivity is 3.98.", "Light that passes straight through the layers has indices of 2.066 and 2.087, which differ by 0.021."]}, "run_times": {"this_property": ["Our DFT code, HSE06 single point (8 atoms, 12 k-points): 17 s on 16 vCPUs (AMD EPYC).", "Our DFT code, HSE06 DFPT permittivity and Born charges with their ground state (8 atoms, 12 k-points): 4.9 min on 16 vCPUs (AMD EPYC).", "Our DFT code, r²SCAN DFPT permittivity and Born charges with their ground state (8 atoms, 12 k-points): 43 s on 4 vCPUs (Intel Xeon).", "Our DFT code, r²SCAN DFPT permittivity and Born charges with their ground state (8 atoms, 48 k-points, 192-point k-mesh for the field's response in a reduced basis, 320-point k-mesh for the sum of the electric susceptibility): 61 s on 16 vCPUs (AMD EPYC).", "Together these used 1.7 vCPU-hours."]}}